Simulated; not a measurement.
{"formula": "Ca3NbN3", "space_group": "Cmcm", "property": "dielectric response", "method": {"name": "r²SCAN perturbation theory, at 0 K", "program": "dft", "known_error": "In our tests against measurements, in r²SCAN, electronic permittivities over 5, in transition metals' compounds, were typically 16% too high (12 crystals), and static ones under 20 in those compounds were 13% off (10, mostly measured at room temperature)."}, "notes": ["In our tests on crystals that have gaps under 1.5 eV and no Pb or Bi, the electronic permittivity was up to 40% off.", "The indices and the reflectance, at normal incidence, hold well below the gap and above the vibrations, and the polarisability is by Clausius and Mossotti's relation. A single permittivity is a mean over directions, and the single index and the reflectance follow from the mean electronic permittivity. The principal indices are listed lowest first, and the birefringence is their spread.", "Tensors have x along a and y in the plane of a and b, and a Born tensor is that of the atom at its site's listed position, with a row for each direction of the field. An element's sites are numbered in the structure's order.", "The listed frequencies are harmonic, at Γ and transverse, with each degenerate set given once. Stability away from Γ wasn't calculated."], "caution": "Some of these results are doubtful; see the notes after them.", "values": {"static_permittivity": 19.1, "electronic_permittivity": 9.34, "ionic_permittivity": 9.76, "refractive_index": 3.06, "principal_refractive_indices": [2.416, 2.449, 4.022], "birefringence": 1.606, "reflectance_below_the_gap": 0.257, "electronic_polarisability_Å3_per_formula_unit": 21.0, "static_permittivity_tensor": [[16.5, 0, 0], [0, 13.1, 0], [0, 0, 27.7]], "electronic_permittivity_tensor": [[6.0, 0, 0], [0, 5.84, 0], [0, 0, 16.2]], "born_charges_e": [{"site": "Ca1", "mean": 2.75, "tensor": [[2.95, 0, 0], [0, 2.38, 0], [0, 0, 2.91]]}, {"site": "Ca2", "mean": 2.3, "tensor": [[1.88, -0.59, 0], [-0.45, 2.15, 0], [0, 0, 2.88]]}, {"site": "Nb", "mean": -0.08, "tensor": [[2.82, 0, 0], [0, 1.91, 0], [0, 0, -4.97]]}, {"site": "N1", "mean": -2.45, "tensor": [[-2.33, 0, 0], [0, -4.0, 0], [0, 0, -1.02]]}, {"site": "N2", "mean": -2.41, "tensor": [[-3.6, 0.71, 0], [0.53, -2.29, 0], [0, 0, -1.34]]}], "infrared_active_frequencies_cm-1": [138, 187, 194, 196, 209, 210, 214, 243, 273, 275, 302, 312, 447, 657, 661, 764], "permittivity_that_each_adds": [1.24, 0.18, 0.09, 0.19, 1.13, 3.58, 1.18, 0.0, 0.1, 0.22, 0.39, 0.04, 0.45, 0.49, 0.47, 0.0], "other_optical_frequencies_cm-1": [34, 123, 139, 158, 174, 183, 188, 195, 207, 211, 237, 239, 240, 255, 286, 288, 327, 350, 357, 436, 621, 662, 772], "highest_polar_longitudinal_frequency_cm-1": 767}, "structure": {"cell": {"a": 8.756, "b": 10.628, "c": 5.134}, "sites": [["Ca", "4c", 0, 0.107, 0.25], ["Ca", "8g", 0.2201, 0.3885, 0.25], ["Nb", "4c", 0, 0.6915, 0.25], ["N", "4c", 0, 0.8739, 0.25], ["N", "8g", 0.2033, 0.6175, 0.25]], "relaxed_in": "r²SCAN", "starting_structure": "a calculated one from the Open Quantum Materials Database"}, "ground_state": {"method": "r²SCAN", "program": "dft", "energy_above_hull_meV_per_atom": 5, "magnetic_order": "none"}, "notes_on_the_results": {"notes": ["The k-mesh may be coarse for the vibrations. It wasn't refined further, since a small error in their forces would change the static permittivity by under 4%.", "The least direct gap is only 0.93 eV in r²SCAN, whose gaps are usually too narrow, so the electronic permittivity and the figures that grow with it may be too large. In our tests r²SCAN's ε∞ was 7% above measurement in GaAs, but 29% in Cu₂O, whose band edge has d states.", "Of the 9.76 that the ions add to the mean permittivity, 3.58 comes from the vibration at 210 cm⁻¹ (kinetic energy 53% Ca, 36% Nb and 12% N), 1.24 from that at 138 cm⁻¹ (81% Ca and 14% Nb) and 1.18 from that at 214 cm⁻¹ (69% Ca and 23% N). The polar vibrations' mean frequency, weighted by what each adds and taken over inverse squares, is 209 cm⁻¹.", "The lowest optical vibration's kinetic energy is 73% Ca and 18% N, and the highest one's 99% N.", "The structure's symmetry forbids piezoelectricity.", "The remaining notes are on the crystal's structure and ground state.", "At its size, the gap in r²SCAN is typically 20 to 40% too narrow, by our tests, and can be under half the real one."]}, "run_times": {"this_property": ["r²SCAN DFPT Γ-point phonons, permittivity and Born charges with their ground state (14 atoms, 90 k-points, 432-point k-mesh for the density and further k-points of its own for the field's response): 2.3 min on 16 vCPUs (AMD EPYC)."]}}